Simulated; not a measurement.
{"formula": "Sc2NiPtAs2", "space_group": "Pm", "property": "Bader charges", "method": {"name": "r²SCAN, with Bader's analysis of the density", "program": "our DFT code", "known_error": "In our tests on over 100 crystals, our DFT code's and VASP's mean charges of an element differed by 0.01 e in the median, and by about 0.3 e at most, in perchlorates, where our DFT code's match a calculation with all the electrons."}, "notes": ["Sites are numbered by element in the order of the structure's list, and are given only where an element's atoms differ by 0.05 e or more.", "A Bader charge is not an oxidation state: in a salt it's usually smaller, and in an alloy it also counts how the atoms share the space.", "Our own script averages the atoms' charges, and gives any maximum of the density on a bond between two like atoms of a non-metal or metalloid to those atoms.", "The values leave out spin–orbit coupling.", "The remaining notes are on the crystal's structure and ground state.", "With spin–orbit coupling a gap in r²SCAN is usually too narrow, so it needn't be nearer the real one than the gap without."], "caution": "The crystal's structure or ground state is in some doubt; see the notes after the results.", "values": {"mean_charges_e": {"Sc": 1.61, "Ni": -0.57, "Pt": -1.21, "As": -0.72}, "charges_of_unlike_sites_e": {"Sc1": 1.57, "Sc2": 1.61, "Sc3": 1.63, "Sc4": 1.62, "Sc5": 1.61, "Sc6": 1.62, "Sc7": 1.59, "Sc8": 1.61, "As1": -0.56, "As2": -0.91, "As3": -0.69, "As4": -0.72, "As5": -0.86, "As6": -0.73, "As7": -0.38, "As8": -0.9}, "mean_basin_volumes_Å3": {"Sc": 10.7, "Ni": 15.3, "Pt": 23.4, "As": 23.1}}, "structure": {"cell": {"a": 7.333, "b": 4.211, "c": 13.994, "beta": 99.66}, "sites": [["Sc", "1a", 0, 0, 0], ["Sc", "1a", 0.2401, 0, 0.7505], ["Sc", "1a", 0.4878, 0, 0.503], ["Sc", "1a", 0.7451, 0, 0.2421], ["Sc", "1b", 0.0061, 0.5, 0.5051], ["Sc", "1b", 0.2435, 0.5, 0.2416], ["Sc", "1b", 0.502, 0.5, 0.0046], ["Sc", "1b", 0.7619, 0.5, 0.7574], ["Ni", "1a", 0.1833, 0, 0.566], ["Ni", "1a", 0.6879, 0, 0.0595], ["Ni", "1a", 0.9393, 0, 0.8168], ["Ni", "1b", 0.1847, 0.5, 0.0588], ["Pt", "1a", 0.4331, 0, 0.3107], ["Pt", "1b", 0.4378, 0.5, 0.8151], ["Pt", "1b", 0.6862, 0.5, 0.5664], ["Pt", "1b", 0.9346, 0.5, 0.3122], ["As", "1a", 0.1233, 0, 0.3823], ["As", "1a", 0.3699, 0, 0.1166], ["As", "1a", 0.6378, 0, 0.8803], ["As", "1a", 0.885, 0, 0.6328], ["As", "1b", 0.1173, 0.5, 0.8791], ["As", "1b", 0.3616, 0.5, 0.6248], ["As", "1b", 0.622, 0.5, 0.3759], ["As", "1b", 0.8724, 0.5, 0.1176]], "relaxed_in": "r²SCAN", "starting_structure": "a calculated one from the Open Quantum Materials Database"}, "ground_state": {"method": "r²SCAN", "program": "our DFT code", "energy_above_hull_meV_per_atom": 39, "magnetic_order": "none"}, "notes_on_the_results": {"notes": ["The remaining notes are on the crystal's structure and ground state.", "The ground state's band edges weren't searched for again with spin–orbit coupling, so its gap with that may be too wide.", "In r²SCAN, a gap as narrow as this crystal's is often half the real one, or less."]}, "run_times": {"this_property": ["Our DFT code, r²SCAN single point with Bader charges (24 atoms, 100 k-points): 69 s on 16 vCPUs (Intel Xeon)."]}}